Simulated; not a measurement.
{"material": "amorphous InGaZnO₄", "defect": "interstitial H", "method": "These results are calculated by density functional theory, in the hybrid HSE06 unless a key names another functional. The film is modelled by 6 periodic cells, with no surface, which were chosen from 8 for a low energy and a wide gap. First the learned potential PET-MAD-S 1.6 quenched them from the melt at about 60 K/ps, with springs to keep hot anions from pairing. r²SCAN then aged each by keeping whichever of over 100 local disturbances lowered it, and r²SCAN+rVV10 relaxed it to zero stress. Plain r²SCAN then relaxed its atoms once more. Each site is a random hollow of a cell. The film only relaxes about the defect, and isn't melted or annealed with it, so an impurity that was there during growth may be bonded otherwise. The search can move the defect by a bond or more, and to another place at each charge. Our plane-wave PAW DFT code relaxed each charge at fixed volume and spin, first in r²SCAN (500 eV) from distorted starts and from the neighbouring charges' structures, and then in HSE06 (450 eV) from the best of those, at the k-point (¼, ¼, ¼), with Γ too for the band edges. Spin–orbit coupling and zero-point motion are left out. Charged cells have Kumagai and Oba's correction, and vertical levels that of Gake et al., both in our own code, with the film's dielectric constants from perturbation theory in r²SCAN, at Γ in one to three of its cells.", "known_error": "In our tests, mostly on vacancies, H and main-group guests in oxides and nitrides, a site's thermodynamic level in HSE06 moved by 0.05 eV in VASP at the same structures (root mean square), by 0.2 in a cell four times as large, and by 0.2 with 60% more starts, which moved a mean of six sites by 0.1. Most hardly moved, and a few by 1 eV or more. Those starts moved HSE06's vertical levels by 0.4 eV, and formation energies in both HSE06 and r²SCAN by 0.2, apart from two sites in Si₃N₄. Where we compared them, HSE06's gaps of such cells lay from about 1.5 eV under measured ones (SiO₂ and AlN) to about 1 over (Nb₂O₅), so whether a level near an edge is in a real film's gap isn't settled.", "check_against_measurements": "In HSE06, eleven vertical levels in amorphous oxides were 0.9 eV from measured absorption, photoemission and detrapping energies (root mean square), which misses our bar of 0.6, though an absorption also has the attraction that these leave out. The error in a change was 1.2 eV, against 2.1 for predicting none. HSE06's thermodynamic levels in two silicate glasses failed against redox potentials in melts: under 80% of pairs were in order, and changes were worse than predicting none. A melt compensates each charge and these cells don't, and the errors follow the defect's charge, by about 1 eV for each unit.", "definitions": "A level is the Fermi level at which two relaxed charges are equal in energy, whatever barrier lies between them. A vertical level keeps the atoms of its first charge, and has no attraction between electron and hole. Each method's edges are its own highest filled and lowest empty levels of the same cell with nothing added. They can be tail states, and they and the film's own traps can lie on the miscoordinated atoms that a fast quench leaves. U is the level at which a charge gains an electron less that at which it loses one. It is given only at sites where every carrier is on or beside the defect, so its mean needn't be the difference of the mean levels. A carrier counts as spread if under about half of it lies in a sphere of 15 atoms' volume. So small a cell can't hold a shallow, hydrogen-like state. A state with no unpaired electron is spin-restricted. Each method has its own state of each charge, which is the lowest that it found, except that one with a spread carrier has to be 0.7 eV lower to count, and one with a carrier trapped elsewhere 0.5 eV. Charges that weren't tried can be lower, as the film itself can trap further carriers. A bond is any contact within 0.45 Å of the covalent radii's sum that no third atom bridges at over 80°. Formation energies have the Fermi level at the method's own valence edge, and exchange atoms with H₂ molecules. They leave out what the glass itself gained, where undoing the defect shows a gain. An atom's spin or share is that in its Voronoi cell.", "charges_tried": ["+1", "0", "−1"], "site": "7 of 12", "place_angstrom": [3.55, 0.26, 5.04], "the_host_cells_atoms_by_number_of_bonds_in_r2scan": {"Ga": {"4": 6, "5": 8, "6": 1}, "In": {"5": 6, "6": 9}, "O": {"2": 1, "3": 20, "4": 38, "5": 1}, "Zn": {"4": 11, "5": 3, "6": 1}}, "structure_before_relaxing_made_from_the_r2scan_host": {"lattice_angstrom": [[10.942, -0.154, -0.306], [-0.154, 10.827, 0.158], [-0.302, 0.157, 10.75]], "positions_angstrom": {"Ga1": [3.92, 10.62, 8.98], "Ga2": [4.67, 2.75, 1.48], "Ga3": [8.18, 0.43, 5.32], "Ga4": [5.01, 9.77, 6.33], "Ga5": [0.41, 10.18, 9.8], "Ga6": [4.98, 7.7, 8.51], "Ga7": [7.88, 6.59, 10.1], "Ga8": [2.89, 10.76, 1.01], "Ga9": [5.82, 5.01, 3.67], "Ga10": [0.45, 5.38, 10.34], "Ga11": [8.26, 3.6, 6.56], "Ga12": [8.92, 6.56, 2.73], "Ga13": [6.26, 7.88, 3.9], "Ga14": [7.44, 6.81, 6.64], "Ga15": [8.37, 9.06, 1.46], "In16": [-0.2, 1.94, 5.29], "In17": [5.55, 2.37, 5.08], "In18": [5.66, 10.84, 2.97], "In19": [5.35, 5.43, 0.11], "In20": [1.69, 7.91, 7.05], "In21": [1.86, 0.28, 6.72], "In22": [2.35, 1.67, 3.27], "In23": [3.07, 6.03, 2.58], "In24": [0.12, 4.09, 2.6], "In25": [2.75, 7.51, -0.29], "In26": [2.45, 4.02, 5.53], "In27": [0.57, 8.9, 2.4], "In28": [7.82, 9.44, 8.82], "In29": [8.68, 3.73, 10.2], "In30": [10.15, 1.23, 0.97], "O31": [9.84, 9.07, 9.24], "O32": [10.08, 5.34, 3.38], "O33": [4.79, 6.64, 4.02], "O34": [7.09, 9.92, 10.76], "O35": [3.82, 6.34, 9.24], "O36": [3.52, 3.52, 7.54], "O37": [9.29, 3.31, 8.1], "O38": [1.39, 9.42, 11.23], "O39": [9.79, 8.13, 3.26], "O40": [4.58, 4.26, 5.17], "O41": [9.6, 5.67, 9.81], "O42": [1.33, 4.12, 9.21], "O43": [6.87, 3.57, 4.03], "O44": [8.33, 0.29, 7.45], "O45": [0.33, 1.56, 7.42], "O46": [2.93, 1.9, 1.26], "O47": [1.66, 6.07, 0.93], "O48": [4.3, 7.04, 1.15], "O49": [4.81, 9.42, 4.46], "O50": [6.53, 3.07, 7.01], "O51": [3.78, 11.0, 7.17], "O52": [2.11, 4.25, 3.4], "O53": [8.77, 2.26, 5.42], "O54": [2.21, -0.34, 2.62], "O55": [9.93, 10.03, 1.48], "O56": [2.04, 1.89, 5.3], "O57": [8.43, 5.36, 6.09], "O58": [6.29, 0.52, 5.81], "O59": [7.02, 4.96, 10.36], "O60": [2.82, 0.84, 9.75], "O61": [5.72, 6.28, 7.21], "O62": [6.14, 7.41, 10.08], "O63": [4.22, 3.69, 10.53], "O64": [6.76, 8.94, 2.45], "O65": [2.45, 5.96, 6.43], "O66": [1.06, 6.87, 9.0], "O67": [7.18, 8.17, 5.47], "O68": [4.83, 4.52, 2.15], "O69": [5.95, 9.24, 7.88], "O70": [6.26, 1.79, 1.43], "O71": [7.18, 6.3, 3.23], "O72": [4.48, 1.68, 3.42], "O73": [1.47, 9.47, 5.53], "O74": [0.13, 1.08, 10.25], "O75": [8.47, 7.42, 11.72], "O76": [7.66, 0.65, 3.5], "O77": [-0.36, 7.47, 6.56], "O78": [9.75, 10.63, 5.23], "O79": [3.97, 8.96, 9.68], "O80": [1.44, 9.65, 8.36], "O81": [11.18, 1.84, 2.84], "O82": [5.44, 1.08, 9.13], "O83": [4.58, 10.18, 1.33], "O84": [0.31, 4.06, 5.92], "O85": [2.0, 7.68, 3.3], "O86": [8.15, 7.33, 8.29], "O87": [9.11, 3.06, 1.6], "O88": [3.84, 8.24, 6.88], "O89": [8.72, 1.49, -0.64], "O90": [0.32, 3.55, 0.58], "Zn91": [0.23, 3.51, 7.78], "Zn92": [1.79, 2.4, -0.31], "Zn93": [9.68, 1.3, 8.42], "Zn94": [5.19, 4.44, 7.19], "Zn95": [7.72, 2.47, 2.73], "Zn96": [6.65, 0.99, 10.67], "Zn97": [2.66, 5.19, 8.29], "Zn98": [6.65, 1.21, 7.69], "Zn99": [10.31, 8.85, 5.02], "Zn100": [5.57, 8.6, 0.63], "Zn101": [10.29, 5.62, 5.32], "Zn102": [4.0, 2.49, 9.1], "Zn103": [2.89, 9.17, 4.14], "Zn104": [4.2, 6.64, 5.83], "Zn105": [10.15, 7.34, 8.29], "H106": [3.55, 0.26, 5.04]}}, "gap_in_hse06_ev": 2.77, "gap_in_r2scan_ev": 1.57, "levels": [{"charges": "+1/0", "above_valence_edge_in_hse06_ev": null, "below_conduction_edge_in_hse06_ev": null, "notes_on_hse06": ["Here there is no value, as a carrier is spread over the cell at charge 0."]}, {"charges": "0/−1", "above_valence_edge_in_hse06_ev": null, "below_conduction_edge_in_hse06_ev": null, "notes_on_hse06": ["Here there is no value, as a carrier is spread over the cell at charge 0 and −1."]}], "states_in_hse06": [{"charge": "+1", "unpaired_electrons": 0, "carriers": "on or beside the defect", "lowest_of_the_charges_tried_at_fermi_levels": "throughout the gap", "formation_energy_in_hse06_ev": -3.25, "formation_energy_in_r2scan_ev": -2.33, "correction_included_in_hse06_ev": 0.16, "bonds_of_the_added_H": "O at 0.97 Å", "unpaired_electrons_tried_in_either_method": [0], "starts": {"HSE06": 1, "r²SCAN": 28}, "largest_force_ev_per_angstrom": 0.023, "relaxed_positions_of_atoms_that_moved_over_0.15_angstrom": {"In21": [1.96, 0.47, 6.92], "O67": [7.48, 8.09, 5.36], "O73": [1.68, 9.68, 5.55], "Zn99": [9.46, 8.64, 5.05], "Zn103": [3.04, 9.16, 3.98], "H106": [0.95, -1.01, 5.04]}}, {"charge": "0", "unpaired_electrons": 1, "carriers": "some spread over the cell", "bonds_of_the_added_H": "O at 0.97 Å", "atoms_with_most_spin": [{"atom": "In27", "spin": 0.03, "from_the_added_atom_angstrom": 3.0, "bonds": "O at 2.09, O at 2.11, O at 2.22, O at 2.22, O at 2.27 Å"}], "unpaired_electrons_tried_in_either_method": [1], "starts": {"HSE06": 2, "r²SCAN": 31}, "largest_force_ev_per_angstrom": 0.016, "relaxed_positions_of_atoms_that_moved_over_0.15_angstrom": {"In21": [1.97, 0.48, 6.92], "O39": [9.66, 8.12, 3.16], "O67": [7.48, 8.1, 5.36], "O73": [1.68, 9.68, 5.55], "Zn99": [9.45, 8.63, 5.05], "Zn103": [3.04, 9.17, 3.99], "H106": [0.95, -1.0, 5.04]}}, {"charge": "−1", "unpaired_electrons": 0, "carriers": "some spread over the cell", "bonds_of_the_added_H": "O at 0.97 Å", "unpaired_electrons_tried_in_either_method": [0], "starts": {"HSE06": 1, "r²SCAN": 24}, "largest_force_ev_per_angstrom": 0.015, "relaxed_positions_of_atoms_that_moved_over_0.15_angstrom": {"In21": [1.97, 0.48, 6.93], "O39": [9.62, 8.12, 3.16], "O67": [7.46, 8.1, 5.36], "O73": [1.68, 9.69, 5.55], "Zn99": [9.44, 8.63, 5.04], "Zn103": [3.03, 9.17, 3.99], "H106": [0.94, -0.99, 5.03]}}]}